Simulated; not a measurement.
{"formula": "CrO3", "space_group": "Ama2", "property": "point defect", "of": {"defect": "F on O's site", "site": ["O", "4b", 0.25, 0.2778, 0.1313]}, "method": {"name": "DD-RSH-CAM supercell at one k-point, with the atoms held where r²SCAN+rVV10 left them after a search in PBEsol, and corrected for its size", "program": "VASP 6.6.1, with our DFT code for the band gap and the permittivities, and pydefect 0.10.1 for the correction", "known_error": "Seventeen donors' levels were 0.19 eV from measured ones on average, but the six deeper than 0.1 eV were 0.4 off and the worst 1.7."}, "notes": ["VASP then ran DD-RSH-CAM on three of the defect's structures and on the perfect cell, with the atoms held. Those are the states that were stable in r²SCAN or might become so, and the hybrid hasn't tested any other charge. The valence-band top is the perfect cell's highest level, moved by r²SCAN's step from its k-point to the true top, and the gap of 5.0 eV is DD-RSH-CAM's by our DFT code. DD-RSH-CAM's share of exact exchange falls from 100% at short range to 25% at long range, which is the inverse of the crystal's electronic permittivity, and is half way between at 0.4 Å. Where a band edge is made of d levels whose shell isn't full, DD-RSH-CAM's gap can be far too wide: by 1 to 3 eV in the monoxides from MnO to NiO (Liu et al., 2020, J. Phys.: Condens. Matter 32, 015502). In our tests it is 0.7 eV too wide in TiO₂, whose shell is empty, and in LiCoO₂, whose cobalt has no moment, it is 6.5 eV where HSE06 gives 4.2.", "The remaining notes are on the crystal's structure and ground state.", "The gap in r²SCAN+rVV10 is typically 20 to 30% too narrow, by our tests."], "caution": "Some of these results are doubtful; see the notes after them.", "structure": {"cell": {"a": 5.684, "b": 8.253, "c": 4.683}, "sites": [["Cr", "4b", 0.25, 0.1033, 0], ["O", "4a", 0, 0, 0.1158], ["O", "4b", 0.25, 0.1192, 0.6679], ["O", "4b", 0.25, 0.2778, 0.1313]], "relaxed_in": "r²SCAN+rVV10", "starting_structure": "a calculated one from the Materials Project"}, "values": {"host_band_gap_eV": 5.0, "stable_charges": null, "transition_levels": null}, "ground_state": {"method": "r²SCAN+rVV10", "program": "our DFT code", "energy_above_hull_meV_per_atom": 43, "magnetic_order": "none"}, "notes_on_the_results": {"notes": ["Charges from +1 to −1 were calculated, in a supercell of 64 atoms whose images lie 10.0 Å apart. There, at one mean-value k-point, away from Γ, VASP relaxed twelve defect structures with PBEsol, and then, with r²SCAN+rVV10, the best at each charge that the defect held. A relaxation stops, often at its first step in the second functional, once it is predicted to gain under 4 meV more in the first or 8 meV in the second, and that gain is counted. One that runs out of steps may have up to 50 meV left. The size correction (after Kumagai and Oba) uses a static permittivity of 3.9 to 11.0 by axis. Of three sites it is on the one that is lowest at a charge of +1, by 0.19 and 0.73 eV in PBEsol. Its other charges were started only there, and on another site its levels may differ.", "The defect seems to be neutral at every Fermi level, with no level found in the gap. No positive state was found to be stable in the gap. No negative state was found to be stable in the gap.", "Counting from the valence-band top, the study from r²SCAN+rVV10's energies, in HSE06's gap of 3.4 eV, has (+1/0) at 1.69 eV. That puts (+1/0) 1.72 eV below HSE06's conduction-band bottom.", "At a charge of 0, with one unpaired electron, it has 1 Cr at 1.73 Å, where O had 1 Cr at 1.57 Å.", "At a charge of 0, DD-RSH-CAM leaves a force of 5.3 eV/Å, net of any in the perfect cell, on an atom, so that state might gain up to some tenths of an eV by relaxing.", "At a charge of 0 the host's own atoms have taken moments in the hybrid, which the runs without spin lack. That can make it far too stable, so these levels and energies can't be trusted. At a charge of −1 the extra electrons spread widely from each of the search's usual starting structures that settled in PBEsol, whose conduction band lies too low. So three distorted starting structures were relaxed again at a k-point where that band lies 0.06 eV higher. None gave a settled structure with those electrons localised in the gap. A DX centre isn't ruled out.", "In our runs such a defect very seldom keeps an odd electron at every Fermi level, so another stable charge and its level may well have been missed. Only the nearest neighbours are listed, so longer bonds may be left out."]}, "run_times": {"this_property": ["Our DFT code, r²SCAN DFPT permittivity and Born charges with their ground state (8 atoms, 144 k-points, further k-points of its own for the field's response): 9 s on 16 vCPUs (AMD EPYC).", "Our DFT code, RPA@r²SCAN dielectric matrix at one q-point with its ground state (8 atoms, 6 k-points, 986 empty bands, 150 eV screening cutoff): 20 s on 16 vCPUs (Intel Xeon).", "Our DFT code, DD-RSH-CAM single point (8 atoms, 90 k-points): 41 s on 16 vCPUs (AMD EPYC).", "Our DFT code, DD-RSH-CAM's screened stand-in single point with band energies (8 atoms, 90 k-points, bands at 2 k-points): 52 s on 16 vCPUs (AMD EPYC).", "Our DFT code, r²SCAN single point, 2 runs (8 atoms): 6 s (90 k-points) and 12 s (384 k-points) on 4 vCPUs (AMD EPYC).", "Our DFT code, r²SCAN single point with band energies, 3 runs (8 atoms, 90 k-points): from 8 s (bands at 34 k-points) to 14 s (bands at 103 k-points) on 4 vCPUs (AMD EPYC), summing to 33 s.", "Our DFT code, HSE06 single point with band energies (8 atoms, 90 k-points, bands at 2 k-points): 33 s on 16 vCPUs (AMD EPYC).", "Our DFT code, r²SCAN single point with band energies (8 atoms, 180 k-points, bands at 4 k-points): 7 s on 4 vCPUs (AMD EPYC).", "Our DFT code, r²SCAN DFPT Γ-point phonons, permittivity and Born charges with their ground state (8 atoms, 144 k-points, further k-points of its own for the field's response): 13 s on 16 vCPUs (AMD EPYC).", "pydefect, finite-size charge corrections, 13 runs: 2 to 3 s each on 4 vCPUs, summing to 28 s.", "Its runs, timed or not, include those on the perfect crystal, and the semilocal search for the defect's structures."]}}